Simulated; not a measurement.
{"material": "amorphous Tm₀.₇Al₀.₃O₀.₉₁N₀.₃₉ on GaN", "family": "amorphous insulators on GaN and silicon carbide", "design": {"channel": "GaN", "host": "Tm", "guest": "Al", "share": 0.3, "nitrogen": 0.3}, "what": "one periodic stack of amorphous Tm₀.₇Al₀.₃O₀.₉₁N₀.₃₉ and GaN(0001), with two interfaces", "formula": "Al15Ga120Tm35H18N142O51", "method": "Quenched from the melt with the learned potential PET-MAD, and partly relaxed in r²SCAN (our DFT code) with the channel's inner planes held. The barriers use this stack's line-up, HSE06 edges for the channel, and dielectric-dependent PBE0 edges for the vibrating glass. The channel is two mirrored halves, whose backs are capped with hydrogen and face each other across a gap.", "check_against_measurements": {"summary": "Barriers for holes were compared with 18 photoemission values from three groups, mostly of simple oxides on GaN. A change of insulator within one group's values was 0.63 eV off, against 1.03 eV for predicting no change, but among the metal oxides alone it was hardly better than predicting no change. Barriers for electrons failed the same check (1.6 eV off, no better than no change), and oxynitrides, the interface's own dipole and the other properties are unchecked.", "properties": {"barrier for holes": {"bar": "missed, with an error in a change of 0.63 eV, where 0.5 was allowed and predicting no change gives 1.03", "least_change_taken_as_resolved": "0.65 eV"}}, "failed": {"barrier for electrons": "an error in a change of 1.63 eV, against a bar of 0.50 and 1.60 for predicting no change"}}, "known_limit": "Against 12 measured cases on GaN and SiC, ten of this method's conduction edges were within about 0.8 eV, as often high as low. MgO's was about 3 eV too low, and that of an oxide of Al and Ti 1.5 eV too high. So a change in the barrier for electrons between insulators was no better than predicting none. Where our DFT code holds a lanthanide's 4f shell in the core, it uses pslibrary's PAW files with an added f projector. That projector was set by agreement with VASP, so a repeat in VASP isn't wholly independent.", "caveats": ["The learned potential treated Tm as Lu. DFT has Tm with its 4f shell in the core, so the edges leave out any 4f levels.", "By our own rule, a cell is partly crystallised if its cations' strongest Bragg peak is over half a perfect crystal's. Glassy ones have 0.15 to 0.4 of it, and some lie between.", "The hybrid's gaps of these glasses can miss those of real films by about 2 eV either way. Silica's is 9.9 eV against a measured 8.9 (Afanas'ev and Stesmans, 2000), and MgO's barriers on GaN are 2.3 eV for holes and 0.1 for electrons, against a measured 1.2 and 2.8 (Supardan and colleagues, 2019)."], "quench_ps": 14.4, "partly_crystallised": false, "strongest_bragg_peak_of_the_cations": 0.285, "barriers_ev": {"electrons": 1.13, "holes": -0.081}, "r2scan_gap_at_one_k_point_ev": 1.653, "largest_force_left_ev_angstrom": 0.033, "structure_from_learned_potential": {"lattice_angstrom": [[9.567, 5.524, 0.0], [-9.567, 5.524, 0.0], [0.0, 0.0, 46.606]], "sites_fractional": [["Ga", 0.9945, 0.5001, 0.6041], ["Ga", 0.1688, 0.8345, 0.6007], ["Ga", 0.9998, 0.006, 0.606], ["Ga", 0.1639, 0.3355, 0.6004], ["Ga", 0.3305, 0.6689, 0.6039], ["Ga", 0.3269, 0.1681, 0.598], ["Ga", 0.5017, 0.5052, 0.6022], ["Ga", 0.6699, 0.8459, 0.6049], ["Ga", 0.4996, 0.0048, 0.6003], ["Ga", 0.6624, 0.3362, 0.6037], ["Ga", 0.832, 0.6699, 0.5996], ["Ga", 0.8345, 0.1695, 0.5977], ["N", 0.1652, 0.6654, 0.5883], ["N", 0.3324, 0.002, 0.5869], ["N", 0.1594, 0.1667, 0.5876], ["N", 0.3345, 0.5051, 0.5889], ["N", 0.4984, 0.8351, 0.5897], ["N", 0.4977, 0.3379, 0.5882], ["N", 0.6638, 0.6744, 0.5888], ["N", 0.8355, 0.0003, 0.588], ["N", 0.6652, 0.1708, 0.5875], ["N", 0.8286, 0.4999, 0.5882], ["N", 0.003, 0.8411, 0.5892], ["N", 0.0014, 0.3398, 0.5871], ["Ga", 0.1664, 0.6656, 0.5466], ["Ga", 0.3331, 0.9995, 0.5454], ["Ga", 0.164, 0.1657, 0.5459], ["Ga", 0.334, 0.5013, 0.5466], ["Ga", 0.5, 0.8327, 0.547], ["Ga", 0.501, 0.3349, 0.5462], ["Ga", 0.6658, 0.668, 0.5466], ["Ga", 0.8339, 0.9986, 0.5463], ["Ga", 0.6661, 0.1677, 0.5458], ["Ga", 0.833, 0.4993, 0.5466], ["Ga", 0.0009, 0.8356, 0.5468], ["Ga", 0.0009, 0.3354, 0.5457], ["N", 0.0, 0.5, 0.5326], ["N", 0.1667, 0.8333, 0.5326], ["N", 0.0, 0.0, 0.5326], ["N", 0.1667, 0.3333, 0.5326], ["N", 0.3333, 0.6667, 0.5326], ["N", 0.3333, 0.1667, 0.5326], ["N", 0.5, 0.5, 0.5326], ["N", 0.6667, 0.8333, 0.5326], ["N", 0.5, 0.0, 0.5326], ["N", 0.6667, 0.3333, 0.5326], ["N", 0.8333, 0.6667, 0.5326], ["N", 0.8333, 0.1667, 0.5326], ["Ga", 0.0, 0.5, 0.4906], ["Ga", 0.1667, 0.8333, 0.4906], ["Ga", 0.0, 0.0, 0.4906], ["Ga", 0.1667, 0.3333, 0.4906], ["Ga", 0.3333, 0.6667, 0.4906], ["Ga", 0.3333, 0.1667, 0.4906], ["Ga", 0.5, 0.5, 0.4906], ["Ga", 0.6667, 0.8333, 0.4906], ["Ga", 0.5, 0.0, 0.4906], ["Ga", 0.6667, 0.3333, 0.4906], ["Ga", 0.8333, 0.6667, 0.4906], ["Ga", 0.8333, 0.1667, 0.4906], ["N", 0.1667, 0.6667, 0.4768], ["N", 0.3333, 1.0, 0.4768], ["N", 0.1667, 0.1667, 0.4768], ["N", 0.3333, 0.5, 0.4768], ["N", 0.5, 0.8333, 0.4768], ["N", 0.5, 0.3333, 0.4768], ["N", 0.6667, 0.6667, 0.4768], ["N", 0.8333, 1.0, 0.4768], ["N", 0.6667, 0.1667, 0.4768], ["N", 0.8333, 0.5, 0.4768], ["N", 0.0, 0.8333, 0.4768], ["N", 1.0, 0.3333, 0.4768], ["Ga", 0.1667, 0.6667, 0.4348], ["Ga", 0.3333, 1.0, 0.4348], ["Ga", 0.1667, 0.1667, 0.4348], ["Ga", 0.3333, 0.5, 0.4348], ["Ga", 0.5, 0.8333, 0.4348], ["Ga", 0.5, 0.3333, 0.4348], ["Ga", 0.6667, 0.6667, 0.4348], ["Ga", 0.8333, 1.0, 0.4348], ["Ga", 0.6667, 0.1667, 0.4348], ["Ga", 0.8333, 0.5, 0.4348], ["Ga", 0.0, 0.8333, 0.4348], ["Ga", 1.0, 0.3333, 0.4348], ["N", 0.0, 0.5, 0.4211], ["N", 0.1667, 0.8333, 0.4211], ["N", 0.0, 0.0, 0.4211], ["N", 0.1667, 0.3333, 0.4211], ["N", 0.3333, 0.6667, 0.4211], ["N", 0.3333, 0.1667, 0.4211], ["N", 0.5, 0.5, 0.4211], ["N", 0.6667, 0.8333, 0.4211], ["N", 0.5, 0.0, 0.4211], ["N", 0.6667, 0.3333, 0.4211], ["N", 0.8333, 0.6667, 0.4211], ["N", 0.8333, 0.1667, 0.4211], ["Ga", 0.0, 0.5, 0.3791], ["Ga", 0.1667, 0.8333, 0.3791], ["Ga", 0.0, 0.0, 0.3791], ["Ga", 0.1667, 0.3333, 0.3791], ["Ga", 0.3333, 0.6667, 0.3791], ["Ga", 0.3333, 0.1667, 0.3791], ["Ga", 0.5, 0.5, 0.3791], ["Ga", 0.6667, 0.8333, 0.3791], ["Ga", 0.5, 0.0, 0.3791], ["Ga", 0.6667, 0.3333, 0.3791], ["Ga", 0.8333, 0.6667, 0.3791], ["Ga", 0.8333, 0.1667, 0.3791], ["N", 0.1667, 0.6667, 0.3654], ["N", 0.3333, 1.0, 0.3654], ["N", 0.1667, 0.1667, 0.3654], ["N", 0.3333, 0.5, 0.3654], ["N", 0.5, 0.8333, 0.3654], ["N", 0.5, 0.3333, 0.3654], ["N", 0.6667, 0.6667, 0.3654], ["N", 0.8333, 1.0, 0.3654], ["N", 0.6667, 0.1667, 0.3654], ["N", 0.8333, 0.5, 0.3654], ["N", 0.0, 0.8333, 0.3654], ["N", 1.0, 0.3333, 0.3654], ["H", 0.3333, 1.0, 0.3435], ["H", 0.1667, 0.1667, 0.3435], ["H", 0.3333, 0.5, 0.3435], ["H", 0.5, 0.8333, 0.3435], ["H", 0.6667, 0.6667, 0.3435], ["H", 0.6667, 0.1667, 0.3435], ["H", 0.8333, 0.5, 0.3435], ["H", 0.0, 0.8333, 0.3435], ["H", 1.0, 0.3333, 0.3435], ["Ga", 0.9997, 0.4943, 0.0001], ["Ga", 0.1679, 0.8286, 0.0028], ["Ga", 0.0026, 0.0008, 0.0082], ["Ga", 0.1671, 0.3319, 0.9999], ["Ga", 0.3309, 0.6588, 0.9977], ["Ga", 0.3368, 0.1649, 0.0006], ["Ga", 0.4978, 0.4966, 0.0013], ["Ga", 0.6707, 0.8294, 0.9982], ["Ga", 0.509, 0.9966, 0.0001], ["Ga", 0.6664, 0.3317, 0.9987], ["Ga", 0.8337, 0.6647, 0.0019], ["Ga", 0.8364, 0.1715, 0.9971], ["N", 0.1669, 0.661, 0.0139], ["N", 0.3375, 0.997, 0.013], ["N", 0.1714, 0.1652, 0.0144], ["N", 0.3328, 0.4969, 0.0144], ["N", 0.5021, 0.8258, 0.0127], ["N", 0.5011, 0.3311, 0.0141], ["N", 0.6673, 0.6647, 0.0137], ["N", 0.8337, 0.0012, 0.0122], ["N", 0.6693, 0.1673, 0.0133], ["N", 0.8331, 0.4968, 0.0136], ["N", 0.0025, 0.8333, 0.0155], ["N", 0.9985, 0.3301, 0.014], ["Ga", 0.1671, 0.6647, 0.0558], ["Ga", 0.3348, 0.0002, 0.0557], ["Ga", 0.1695, 0.169, 0.0568], ["Ga", 0.3333, 0.5003, 0.0557], ["Ga", 0.4995, 0.8314, 0.055], ["Ga", 0.5011, 0.3335, 0.0559], ["Ga", 0.6662, 0.6666, 0.0558], ["Ga", 0.8307, 0.0005, 0.0559], ["Ga", 0.6673, 0.1674, 0.0552], ["Ga", 0.8332, 0.4986, 0.0556], ["Ga", 0.0003, 0.8319, 0.0575], ["Ga", 0.9994, 0.3328, 0.0555], ["N", 0.0, 0.5, 0.0695], ["N", 0.1667, 0.8333, 0.0695], ["N", 0.0, 0.0, 0.0695], ["N", 0.1667, 0.3333, 0.0695], ["N", 0.3333, 0.6667, 0.0695], ["N", 0.3333, 0.1667, 0.0695], ["N", 0.5, 0.5, 0.0695], ["N", 0.6667, 0.8333, 0.0695], ["N", 0.5, 0.0, 0.0695], ["N", 0.6667, 0.3333, 0.0695], ["N", 0.8333, 0.6667, 0.0695], ["N", 0.8333, 0.1667, 0.0695], ["Ga", 0.0, 0.5, 0.1115], ["Ga", 0.1667, 0.8333, 0.1115], ["Ga", 0.0, 0.0, 0.1115], ["Ga", 0.1667, 0.3333, 0.1115], ["Ga", 0.3333, 0.6667, 0.1115], ["Ga", 0.3333, 0.1667, 0.1115], ["Ga", 0.5, 0.5, 0.1115], ["Ga", 0.6667, 0.8333, 0.1115], ["Ga", 0.5, 0.0, 0.1115], ["Ga", 0.6667, 0.3333, 0.1115], ["Ga", 0.8333, 0.6667, 0.1115], ["Ga", 0.8333, 0.1667, 0.1115], ["N", 0.1667, 0.6667, 0.1252], ["N", 0.3333, 1.0, 0.1252], ["N", 0.1667, 0.1667, 0.1252], ["N", 0.3333, 0.5, 0.1252], ["N", 0.5, 0.8333, 0.1252], ["N", 0.5, 0.3333, 0.1252], ["N", 0.6667, 0.6667, 0.1252], ["N", 0.8333, 1.0, 0.1252], ["N", 0.6667, 0.1667, 0.1252], ["N", 0.8333, 0.5, 0.1252], ["N", 0.0, 0.8333, 0.1252], ["N", 1.0, 0.3333, 0.1252], ["Ga", 0.1667, 0.6667, 0.1672], ["Ga", 0.3333, 1.0, 0.1672], ["Ga", 0.1667, 0.1667, 0.1672], ["Ga", 0.3333, 0.5, 0.1672], ["Ga", 0.5, 0.8333, 0.1672], ["Ga", 0.5, 0.3333, 0.1672], ["Ga", 0.6667, 0.6667, 0.1672], ["Ga", 0.8333, 1.0, 0.1672], ["Ga", 0.6667, 0.1667, 0.1672], ["Ga", 0.8333, 0.5, 0.1672], ["Ga", 0.0, 0.8333, 0.1672], ["Ga", 1.0, 0.3333, 0.1672], ["N", 0.0, 0.5, 0.1809], ["N", 0.1667, 0.8333, 0.1809], ["N", 0.0, 0.0, 0.1809], ["N", 0.1667, 0.3333, 0.1809], ["N", 0.3333, 0.6667, 0.1809], ["N", 0.3333, 0.1667, 0.1809], ["N", 0.5, 0.5, 0.1809], ["N", 0.6667, 0.8333, 0.1809], ["N", 0.5, 0.0, 0.1809], ["N", 0.6667, 0.3333, 0.1809], ["N", 0.8333, 0.6667, 0.1809], ["N", 0.8333, 0.1667, 0.1809], ["Ga", 0.0, 0.5, 0.2229], ["Ga", 0.1667, 0.8333, 0.2229], ["Ga", 0.0, 0.0, 0.2229], ["Ga", 0.1667, 0.3333, 0.2229], ["Ga", 0.3333, 0.6667, 0.2229], ["Ga", 0.3333, 0.1667, 0.2229], ["Ga", 0.5, 0.5, 0.2229], ["Ga", 0.6667, 0.8333, 0.2229], ["Ga", 0.5, 0.0, 0.2229], ["Ga", 0.6667, 0.3333, 0.2229], ["Ga", 0.8333, 0.6667, 0.2229], ["Ga", 0.8333, 0.1667, 0.2229], ["N", 0.1667, 0.6667, 0.2366], ["N", 0.3333, 1.0, 0.2366], ["N", 0.1667, 0.1667, 0.2366], ["N", 0.3333, 0.5, 0.2366], ["N", 0.5, 0.8333, 0.2366], ["N", 0.5, 0.3333, 0.2366], ["N", 0.6667, 0.6667, 0.2366], ["N", 0.8333, 1.0, 0.2366], ["N", 0.6667, 0.1667, 0.2366], ["N", 0.8333, 0.5, 0.2366], ["N", 0.0, 0.8333, 0.2366], ["N", 1.0, 0.3333, 0.2366], ["H", 0.3333, 1.0, 0.2585], ["H", 0.1667, 0.1667, 0.2585], ["H", 0.3333, 0.5, 0.2585], ["H", 0.5, 0.8333, 0.2585], ["H", 0.6667, 0.6667, 0.2585], ["H", 0.6667, 0.1667, 0.2585], ["H", 0.8333, 0.5, 0.2585], ["H", 0.0, 0.8333, 0.2585], ["H", 1.0, 0.3333, 0.2585], ["O", 0.9803, 0.6826, 0.9144], ["O", 0.1688, 0.1059, 0.7244], ["Tm", 0.4087, 0.5201, 0.726], ["O", 0.3614, 0.5333, 0.9001], ["N", 0.8425, 0.7214, 0.6949], ["Tm", 0.601, 0.4032, 0.6833], ["Tm", 0.0645, 0.2356, 0.8111], ["O", 0.1613, 0.8139, 0.9627], ["N", 0.0023, 0.0192, 0.6504], ["O", 0.5753, 0.7462, 0.7038], ["Tm", 0.854, 0.8013, 0.9273], ["N", 0.7499, 0.361, 0.7031], ["O", 0.7344, 0.1354, 0.7486], ["N", 0.6137, 0.1837, 0.8385], ["Tm", 0.8235, 0.313, 0.6613], ["Tm", 0.6848, 0.4072, 0.835], ["Al", 0.1162, 0.4405, 0.7607], ["Al", 0.4304, 0.6988, 0.7779], ["O", 0.8156, 0.1786, 0.9582], ["O", 0.1677, 0.8115, 0.6404], ["O", 0.1983, 0.3413, 0.6396], ["O", 0.5396, 0.5035, 0.8577], ["O", 0.5929, 0.7435, 0.7628], ["O", 0.5252, 0.8217, 0.9082], ["O", 0.6757, 0.8738, 0.8514], ["N", 0.0188, 0.8311, 0.8632], ["Al", 0.1471, 0.6518, 0.6556], ["N", 0.8493, 0.1427, 0.6954], ["Tm", 0.3422, 0.184, 0.8163], ["N", 0.2681, 0.3379, 0.8313], ["Tm", 0.2057, 0.1959, 0.6683], ["N", 0.4556, 0.1396, 0.7683], ["Tm", 0.6788, 0.7069, 0.6646], ["O", 0.5248, 0.4135, 0.8052], ["Tm", 0.6015, 0.926, 0.7331], ["N", 0.6801, 0.8828, 0.6466], ["Tm", 0.5675, 0.3709, 0.7629], ["O", 0.4926, 0.4805, 0.9616], ["O", 0.4221, 0.1966, 0.687], ["Tm", 0.9099, 0.5749, 0.7135], ["O", 0.8759, 0.6941, 0.9637], ["Al", 0.4932, 0.3344, 0.9475], ["O", 0.3387, 0.1516, 0.8608], ["Tm", 0.8101, 0.3277, 0.9297], ["Al", 0.33, 0.4976, 0.6549], ["Al", 0.3513, 0.9563, 0.781], ["N", 0.4391, 0.6608, 0.8159], ["Tm", 0.7359, 0.0944, 0.856], ["N", 0.4287, 0.9164, 0.7095], ["O", 0.5005, 0.5224, 0.6447], ["Tm", 0.1704, 0.4407, 0.9304], ["O", 0.1432, 0.3084, 0.9626], ["O", 0.1554, 0.2554, 0.9059], ["Tm", 0.3147, 0.328, 0.8778], ["Tm", 0.4402, 0.7096, 0.8714], ["O", 0.3156, 0.9328, 0.8177], ["O", 0.7309, 0.3645, 0.7887], ["O", 0.4647, 0.8818, 0.775], ["O", 0.651, 0.3407, 0.9584], ["Al", 0.8476, 0.0468, 0.6595], ["O", 0.872, 0.6504, 0.755], ["N", 0.3192, 0.6568, 0.6481], ["O", 0.7835, 0.0692, 0.8085], ["Tm", 0.4858, 0.8578, 0.6666], ["Tm", 0.3598, 0.0678, 0.7245], ["Tm", 0.3437, 0.9772, 0.9438], ["Al", 0.9614, 0.7364, 0.8303], ["Tm", 0.6983, 0.8483, 0.8061], ["O", 0.5165, 0.9825, 0.9608], ["N", 0.0781, 0.2621, 0.7599], ["N", 0.1502, 0.092, 0.7917], ["N", 0.9886, 0.5009, 0.6445], ["O", 0.1107, 0.6936, 0.6916], ["N", 0.9829, 0.3691, 0.9008], ["Tm", 0.0238, 0.88, 0.7748], ["Tm", 0.2258, 0.6763, 0.8191], ["O", 0.8494, 0.1717, 0.6364], ["O", 0.0844, 0.4665, 0.7988], ["O", 0.9614, 0.1544, 0.8555], ["N", 0.2914, 0.5972, 0.7522], ["O", 0.8675, 0.9201, 0.7534], ["Tm", 0.2416, 0.91, 0.8642], ["Tm", 0.9649, 0.1008, 0.7288], ["O", 0.3704, 0.3515, 0.7541], ["N", 0.9774, 0.454, 0.7415], ["O", 0.3146, 0.4156, 0.6888], ["O", 0.8258, 0.6905, 0.6382], ["Al", 0.6268, 0.4999, 0.8908], ["N", 0.2268, 0.6958, 0.8629], ["Tm", 0.5005, 0.6542, 0.9357], ["O", 0.862, 0.8039, 0.8126], ["Al", 0.4655, 0.1533, 0.6518], ["O", 0.3696, 0.996, 0.9009], ["O", 0.9913, 0.5027, 0.9593], ["O", 0.899, 0.5538, 0.8333], ["Al", 0.2075, 0.2056, 0.7592], ["O", 0.4846, 0.3451, 0.9093], ["O", 0.5941, 0.5015, 0.7251], ["Al", 0.0094, 0.6653, 0.9498], ["Tm", 0.689, 0.9929, 0.9313], ["Tm", 0.2455, 0.7386, 0.7269], ["O", 0.3211, 0.6288, 0.9587], ["Tm", 0.9315, 0.5283, 0.7831], ["Al", 0.9859, 0.1972, 0.8954], ["O", 0.3614, 0.1676, 0.9604], ["N", 0.6339, 0.31, 0.6441], ["O", 0.6941, 0.8238, 0.9581], ["O", 0.6733, 0.6529, 0.909], ["Al", 0.8297, 0.2759, 0.724], ["Tm", 0.5341, 0.1918, 0.8835], ["Tm", 0.98, 0.5566, 0.8795], ["Tm", 0.6529, 0.1476, 0.7915], ["Al", 0.437, 0.4913, 0.8244], ["O", 0.6843, 0.1401, 0.9005], ["Tm", 0.8963, 0.9338, 0.8634], ["Tm", 0.001, 0.8215, 0.6619], ["N", 0.734, 0.4225, 0.8831], ["Tm", 0.7426, 0.7206, 0.7338], ["O", 0.2176, 0.8818, 0.7531], ["O", 0.0688, 0.7385, 0.8007], ["O", 0.4797, 0.0097, 0.6409], ["O", 0.3162, 0.1491, 0.6376], ["N", 0.8742, 0.0003, 0.906]]}, "structure_after_r2scan": {"lattice_angstrom": [[9.567, 5.524, 0.0], [-9.567, 5.524, 0.0], [0.0, 0.0, 46.606]], "sites_fractional": [["Ga", 0.9938, 0.4995, 0.6041], ["Ga", 0.1686, 0.8342, 0.6005], ["Ga", 0.9991, 0.0065, 0.6061], ["Ga", 0.1637, 0.3353, 0.6003], ["Ga", 0.3296, 0.6683, 0.604], ["Ga", 0.3259, 0.1675, 0.598], ["Ga", 0.5019, 0.5055, 0.602], ["Ga", 0.6702, 0.8465, 0.6051], ["Ga", 0.499, 0.004, 0.6006], ["Ga", 0.6601, 0.3347, 0.6039], ["Ga", 0.8317, 0.6695, 0.6001], ["Ga", 0.8339, 0.1694, 0.5976], ["N", 0.1649, 0.6652, 0.5881], ["N", 0.3325, 0.0019, 0.5869], ["N", 0.1593, 0.167, 0.5875], ["N", 0.3344, 0.5051, 0.5888], ["N", 0.498, 0.835, 0.5898], ["N", 0.4964, 0.3374, 0.588], ["N", 0.6642, 0.6745, 0.5888], ["N", 0.8352, 0.0007, 0.5878], ["N", 0.6642, 0.17, 0.5875], ["N", 0.8273, 0.4993, 0.5884], ["N", 0.0025, 0.8407, 0.5892], ["N", 0.0012, 0.3393, 0.5871], ["Ga", 0.1664, 0.6655, 0.5466], ["Ga", 0.3332, 0.9995, 0.5455], ["Ga", 0.1639, 0.1657, 0.546], ["Ga", 0.334, 0.5014, 0.5467], ["Ga", 0.4999, 0.8328, 0.5472], ["Ga", 0.5009, 0.3349, 0.5462], ["Ga", 0.666, 0.6683, 0.5468], ["Ga", 0.8339, 0.9986, 0.5464], ["Ga", 0.6658, 0.1675, 0.546], ["Ga", 0.8327, 0.4993, 0.5468], ["Ga", 0.0007, 0.8356, 0.5469], ["Ga", 0.0009, 0.3354, 0.5458], ["N", 0.0, 0.5, 0.5326], ["N", 0.1667, 0.8333, 0.5326], ["N", 0.0, 0.0, 0.5326], ["N", 0.1667, 0.3333, 0.5326], ["N", 0.3333, 0.6667, 0.5326], ["N", 0.3333, 0.1667, 0.5326], ["N", 0.5, 0.5, 0.5326], ["N", 0.6667, 0.8333, 0.5326], ["N", 0.5, 0.0, 0.5326], ["N", 0.6667, 0.3333, 0.5326], ["N", 0.8333, 0.6667, 0.5326], ["N", 0.8333, 0.1667, 0.5326], ["Ga", 0.0, 0.5, 0.4906], ["Ga", 0.1667, 0.8333, 0.4906], ["Ga", 0.0, 0.0, 0.4906], ["Ga", 0.1667, 0.3333, 0.4906], ["Ga", 0.3333, 0.6667, 0.4906], ["Ga", 0.3333, 0.1667, 0.4906], ["Ga", 0.5, 0.5, 0.4906], ["Ga", 0.6667, 0.8333, 0.4906], ["Ga", 0.5, 0.0, 0.4906], ["Ga", 0.6667, 0.3333, 0.4906], ["Ga", 0.8333, 0.6667, 0.4906], ["Ga", 0.8333, 0.1667, 0.4906], ["N", 0.1667, 0.6667, 0.4768], ["N", 0.3333, 1.0, 0.4768], ["N", 0.1667, 0.1667, 0.4768], ["N", 0.3333, 0.5, 0.4768], ["N", 0.5, 0.8333, 0.4768], ["N", 0.5, 0.3333, 0.4768], ["N", 0.6667, 0.6667, 0.4768], ["N", 0.8333, 1.0, 0.4768], ["N", 0.6667, 0.1667, 0.4768], ["N", 0.8333, 0.5, 0.4768], ["N", 0.0, 0.8333, 0.4768], ["N", 1.0, 0.3333, 0.4768], ["Ga", 0.1667, 0.6667, 0.4348], ["Ga", 0.3333, 1.0, 0.4348], ["Ga", 0.1667, 0.1667, 0.4348], ["Ga", 0.3333, 0.5, 0.4348], ["Ga", 0.5, 0.8333, 0.4348], ["Ga", 0.5, 0.3333, 0.4348], ["Ga", 0.6667, 0.6667, 0.4348], ["Ga", 0.8333, 1.0, 0.4348], ["Ga", 0.6667, 0.1667, 0.4348], ["Ga", 0.8333, 0.5, 0.4348], ["Ga", 0.0, 0.8333, 0.4348], ["Ga", 1.0, 0.3333, 0.4348], ["N", 0.0, 0.5, 0.4211], ["N", 0.1667, 0.8333, 0.4211], ["N", 0.0, 0.0, 0.4211], ["N", 0.1667, 0.3333, 0.4211], ["N", 0.3333, 0.6667, 0.4211], ["N", 0.3333, 0.1667, 0.4211], ["N", 0.5, 0.5, 0.4211], ["N", 0.6667, 0.8333, 0.4211], ["N", 0.5, 0.0, 0.4211], ["N", 0.6667, 0.3333, 0.4211], ["N", 0.8333, 0.6667, 0.4211], ["N", 0.8333, 0.1667, 0.4211], ["Ga", 0.0, 0.5, 0.3791], ["Ga", 0.1667, 0.8333, 0.3791], ["Ga", 0.0, 0.0, 0.3791], ["Ga", 0.1667, 0.3333, 0.3791], ["Ga", 0.3333, 0.6667, 0.3791], ["Ga", 0.3333, 0.1667, 0.3791], ["Ga", 0.5, 0.5, 0.3791], ["Ga", 0.6667, 0.8333, 0.3791], ["Ga", 0.5, 0.0, 0.3791], ["Ga", 0.6667, 0.3333, 0.3791], ["Ga", 0.8333, 0.6667, 0.3791], ["Ga", 0.8333, 0.1667, 0.3791], ["N", 0.1667, 0.6667, 0.3654], ["N", 0.3333, 1.0, 0.3654], ["N", 0.1667, 0.1667, 0.3654], ["N", 0.3333, 0.5, 0.3654], ["N", 0.5, 0.8333, 0.3654], ["N", 0.5, 0.3333, 0.3654], ["N", 0.6667, 0.6667, 0.3654], ["N", 0.8333, 1.0, 0.3654], ["N", 0.6667, 0.1667, 0.3654], ["N", 0.8333, 0.5, 0.3654], ["N", 0.0, 0.8333, 0.3654], ["N", 1.0, 0.3333, 0.3654], ["H", 0.3333, 1.0, 0.3435], ["H", 0.1667, 0.1667, 0.3435], ["H", 0.3333, 0.5, 0.3435], ["H", 0.5, 0.8333, 0.3435], ["H", 0.6667, 0.6667, 0.3435], ["H", 0.6667, 0.1667, 0.3435], ["H", 0.8333, 0.5, 0.3435], ["H", 0.0, 0.8333, 0.3435], ["H", 1.0, 0.3333, 0.3435], ["Ga", 0.0001, 0.4937, 0.0], ["Ga", 0.1678, 0.8284, 0.0029], ["Ga", 0.0027, 0.0013, 0.0073], ["Ga", 0.1671, 0.3315, 0.9997], ["Ga", 0.3316, 0.6587, 0.9977], ["Ga", 0.3374, 0.1644, 0.0004], ["Ga", 0.4974, 0.4953, 0.0012], ["Ga", 0.6709, 0.829, 0.998], ["Ga", 0.5103, 0.9966, 0.0002], ["Ga", 0.6668, 0.3316, 0.9987], ["Ga", 0.8333, 0.6645, 0.0014], ["Ga", 0.8367, 0.1721, 0.9969], ["N", 0.1674, 0.661, 0.014], ["N", 0.338, 0.9966, 0.0132], ["N", 0.1721, 0.1648, 0.0144], ["N", 0.333, 0.4965, 0.0145], ["N", 0.5026, 0.8255, 0.0129], ["N", 0.5014, 0.3304, 0.0143], ["N", 0.6672, 0.6638, 0.0137], ["N", 0.8338, 0.0012, 0.0124], ["N", 0.6698, 0.1678, 0.0135], ["N", 0.8336, 0.4971, 0.0136], ["N", 0.0021, 0.8334, 0.0153], ["N", 0.999, 0.3303, 0.0142], ["Ga", 0.1671, 0.6645, 0.0557], ["Ga", 0.3349, 0.0002, 0.0555], ["Ga", 0.1694, 0.1688, 0.0565], ["Ga", 0.3332, 0.5002, 0.0556], ["Ga", 0.4996, 0.8312, 0.0549], ["Ga", 0.501, 0.3334, 0.0557], ["Ga", 0.6662, 0.6665, 0.0556], ["Ga", 0.8308, 0.0007, 0.0556], ["Ga", 0.6674, 0.1676, 0.0551], ["Ga", 0.8331, 0.4986, 0.0554], ["Ga", 0.0001, 0.8321, 0.0571], ["Ga", 0.9993, 0.3328, 0.0554], ["N", 0.0, 0.5, 0.0695], ["N", 0.1667, 0.8333, 0.0695], ["N", 0.0, 0.0, 0.0695], ["N", 0.1667, 0.3333, 0.0695], ["N", 0.3333, 0.6667, 0.0695], ["N", 0.3333, 0.1667, 0.0695], ["N", 0.5, 0.5, 0.0695], ["N", 0.6667, 0.8333, 0.0695], ["N", 0.5, 0.0, 0.0695], ["N", 0.6667, 0.3333, 0.0695], ["N", 0.8333, 0.6667, 0.0695], ["N", 0.8333, 0.1667, 0.0695], ["Ga", 0.0, 0.5, 0.1115], ["Ga", 0.1667, 0.8333, 0.1115], ["Ga", 0.0, 0.0, 0.1115], ["Ga", 0.1667, 0.3333, 0.1115], ["Ga", 0.3333, 0.6667, 0.1115], ["Ga", 0.3333, 0.1667, 0.1115], ["Ga", 0.5, 0.5, 0.1115], ["Ga", 0.6667, 0.8333, 0.1115], ["Ga", 0.5, 0.0, 0.1115], ["Ga", 0.6667, 0.3333, 0.1115], ["Ga", 0.8333, 0.6667, 0.1115], ["Ga", 0.8333, 0.1667, 0.1115], ["N", 0.1667, 0.6667, 0.1252], ["N", 0.3333, 1.0, 0.1252], ["N", 0.1667, 0.1667, 0.1252], ["N", 0.3333, 0.5, 0.1252], ["N", 0.5, 0.8333, 0.1252], ["N", 0.5, 0.3333, 0.1252], ["N", 0.6667, 0.6667, 0.1252], ["N", 0.8333, 1.0, 0.1252], ["N", 0.6667, 0.1667, 0.1252], ["N", 0.8333, 0.5, 0.1252], ["N", 0.0, 0.8333, 0.1252], ["N", 1.0, 0.3333, 0.1252], ["Ga", 0.1667, 0.6667, 0.1672], ["Ga", 0.3333, 1.0, 0.1672], ["Ga", 0.1667, 0.1667, 0.1672], ["Ga", 0.3333, 0.5, 0.1672], ["Ga", 0.5, 0.8333, 0.1672], ["Ga", 0.5, 0.3333, 0.1672], ["Ga", 0.6667, 0.6667, 0.1672], ["Ga", 0.8333, 1.0, 0.1672], ["Ga", 0.6667, 0.1667, 0.1672], ["Ga", 0.8333, 0.5, 0.1672], ["Ga", 0.0, 0.8333, 0.1672], ["Ga", 1.0, 0.3333, 0.1672], ["N", 0.0, 0.5, 0.1809], ["N", 0.1667, 0.8333, 0.1809], ["N", 0.0, 0.0, 0.1809], ["N", 0.1667, 0.3333, 0.1809], ["N", 0.3333, 0.6667, 0.1809], ["N", 0.3333, 0.1667, 0.1809], ["N", 0.5, 0.5, 0.1809], ["N", 0.6667, 0.8333, 0.1809], ["N", 0.5, 0.0, 0.1809], ["N", 0.6667, 0.3333, 0.1809], ["N", 0.8333, 0.6667, 0.1809], ["N", 0.8333, 0.1667, 0.1809], ["Ga", 0.0, 0.5, 0.2229], ["Ga", 0.1667, 0.8333, 0.2229], ["Ga", 0.0, 0.0, 0.2229], ["Ga", 0.1667, 0.3333, 0.2229], ["Ga", 0.3333, 0.6667, 0.2229], ["Ga", 0.3333, 0.1667, 0.2229], ["Ga", 0.5, 0.5, 0.2229], ["Ga", 0.6667, 0.8333, 0.2229], ["Ga", 0.5, 0.0, 0.2229], ["Ga", 0.6667, 0.3333, 0.2229], ["Ga", 0.8333, 0.6667, 0.2229], ["Ga", 0.8333, 0.1667, 0.2229], ["N", 0.1667, 0.6667, 0.2366], ["N", 0.3333, 1.0, 0.2366], ["N", 0.1667, 0.1667, 0.2366], ["N", 0.3333, 0.5, 0.2366], ["N", 0.5, 0.8333, 0.2366], ["N", 0.5, 0.3333, 0.2366], ["N", 0.6667, 0.6667, 0.2366], ["N", 0.8333, 1.0, 0.2366], ["N", 0.6667, 0.1667, 0.2366], ["N", 0.8333, 0.5, 0.2366], ["N", 0.0, 0.8333, 0.2366], ["N", 1.0, 0.3333, 0.2366], ["H", 0.3333, 1.0, 0.2585], ["H", 0.1667, 0.1667, 0.2585], ["H", 0.3333, 0.5, 0.2585], ["H", 0.5, 0.8333, 0.2585], ["H", 0.6667, 0.6667, 0.2585], ["H", 0.6667, 0.1667, 0.2585], ["H", 0.8333, 0.5, 0.2585], ["H", 0.0, 0.8333, 0.2585], ["H", 1.0, 0.3333, 0.2585], ["O", 0.9847, 0.6791, 0.9147], ["O", 0.1482, 0.0854, 0.7264], ["Tm", 0.4084, 0.5175, 0.7271], ["O", 0.3642, 0.5335, 0.8999], ["N", 0.8473, 0.7334, 0.6956], ["Tm", 0.5852, 0.3949, 0.6835], ["Tm", 0.0687, 0.2417, 0.8113], ["O", 0.1597, 0.8133, 0.9631], ["N", 0.0016, 0.0217, 0.6493], ["O", 0.5708, 0.7492, 0.7034], ["Tm", 0.8628, 0.8012, 0.9254], ["N", 0.7368, 0.3545, 0.7042], ["O", 0.7462, 0.133, 0.7482], ["N", 0.6153, 0.1846, 0.8384], ["Tm", 0.8197, 0.3114, 0.6616], ["Tm", 0.6846, 0.4098, 0.835], ["Al", 0.1134, 0.4409, 0.7606], ["Al", 0.4263, 0.6927, 0.7786], ["O", 0.8142, 0.1798, 0.9584], ["O", 0.1681, 0.8108, 0.64], ["O", 0.1991, 0.3417, 0.6394], ["O", 0.544, 0.497, 0.8573], ["O", 0.5806, 0.7262, 0.762], ["O", 0.5253, 0.8212, 0.9088], ["O", 0.6722, 0.874, 0.8507], ["N", 0.0141, 0.8272, 0.8646], ["Al", 0.1454, 0.6516, 0.6554], ["N", 0.8562, 0.1506, 0.6947], ["Tm", 0.3478, 0.1874, 0.8154], ["N", 0.2736, 0.34, 0.8308], ["Tm", 0.2019, 0.1952, 0.6685], ["N", 0.4611, 0.137, 0.7698], ["Tm", 0.6778, 0.7082, 0.6653], ["O", 0.5289, 0.4214, 0.8031], ["Tm", 0.5917, 0.9202, 0.7341], ["N", 0.681, 0.8847, 0.6465], ["Tm", 0.5758, 0.3713, 0.7617], ["O", 0.49, 0.4773, 0.9618], ["O", 0.4103, 0.1874, 0.6869], ["Tm", 0.903, 0.5738, 0.7129], ["O", 0.8755, 0.6928, 0.9633], ["Al", 0.4929, 0.3329, 0.9474], ["O", 0.3397, 0.1509, 0.8602], ["Tm", 0.8097, 0.3288, 0.9286], ["Al", 0.3315, 0.4977, 0.6546], ["Al", 0.3565, 0.9537, 0.7819], ["N", 0.4399, 0.6603, 0.8165], ["Tm", 0.7391, 0.096, 0.8564], ["N", 0.422, 0.9152, 0.7105], ["O", 0.5011, 0.524, 0.6437], ["Tm", 0.172, 0.4375, 0.9301], ["O", 0.1398, 0.3025, 0.9628], ["O", 0.1582, 0.2547, 0.9063], ["Tm", 0.3171, 0.3282, 0.8775], ["Tm", 0.442, 0.712, 0.8713], ["O", 0.3169, 0.9256, 0.8183], ["O", 0.7337, 0.366, 0.7891], ["O", 0.4699, 0.8793, 0.7759], ["O", 0.651, 0.3413, 0.9587], ["Al", 0.8493, 0.0503, 0.6594], ["O", 0.8723, 0.6516, 0.7548], ["N", 0.3175, 0.6553, 0.6478], ["O", 0.7885, 0.0723, 0.8093], ["Tm", 0.4846, 0.8556, 0.6676], ["Tm", 0.3516, 0.0688, 0.7265], ["Tm", 0.3446, 0.9729, 0.9437], ["Al", 0.9582, 0.7355, 0.8312], ["Tm", 0.699, 0.8507, 0.8044], ["O", 0.5188, 0.9818, 0.9613], ["N", 0.0832, 0.2668, 0.7599], ["N", 0.1521, 0.0948, 0.7919], ["N", 0.9877, 0.5001, 0.6443], ["O", 0.1067, 0.6935, 0.691], ["N", 0.9847, 0.3663, 0.9006], ["Tm", 0.0246, 0.8831, 0.7754], ["Tm", 0.2274, 0.6799, 0.8194], ["O", 0.8462, 0.1723, 0.6361], ["O", 0.083, 0.4659, 0.7986], ["O", 0.9674, 0.1567, 0.8556], ["N", 0.2881, 0.596, 0.7526], ["O", 0.8529, 0.9171, 0.7584], ["Tm", 0.24, 0.9116, 0.8642], ["Tm", 0.9473, 0.0976, 0.7321], ["O", 0.3705, 0.3272, 0.749], ["N", 0.9767, 0.4552, 0.7407], ["O", 0.3242, 0.4185, 0.6883], ["O", 0.8252, 0.6903, 0.6386], ["Al", 0.6304, 0.4986, 0.8911], ["N", 0.2278, 0.6973, 0.8632], ["Tm", 0.5038, 0.6537, 0.9355], ["O", 0.8596, 0.8039, 0.8141], ["Al", 0.4589, 0.1479, 0.6518], ["O", 0.3684, 0.9956, 0.9009], ["O", 0.992, 0.5016, 0.9597], ["O", 0.9005, 0.5534, 0.8335], ["Al", 0.2025, 0.2006, 0.7587], ["O", 0.4863, 0.345, 0.9095], ["O", 0.5976, 0.5067, 0.7243], ["Al", 0.0096, 0.6632, 0.9502], ["Tm", 0.6925, 0.9929, 0.9312], ["Tm", 0.2357, 0.7342, 0.7275], ["O", 0.3227, 0.6277, 0.959], ["Tm", 0.9338, 0.5321, 0.7834], ["Al", 0.9891, 0.1951, 0.8953], ["O", 0.3624, 0.1657, 0.9605], ["N", 0.6269, 0.3076, 0.6441], ["O", 0.695, 0.8231, 0.9583], ["O", 0.6761, 0.6532, 0.9086], ["Al", 0.8288, 0.2778, 0.7237], ["Tm", 0.534, 0.191, 0.8833], ["Tm", 0.9834, 0.5558, 0.8791], ["Tm", 0.6586, 0.1501, 0.792], ["Al", 0.4415, 0.4938, 0.824], ["O", 0.6825, 0.1386, 0.901], ["Tm", 0.892, 0.932, 0.8621], ["Tm", 0.0022, 0.8239, 0.662], ["N", 0.7374, 0.4214, 0.8839], ["Tm", 0.7432, 0.724, 0.7346], ["O", 0.2184, 0.8803, 0.7549], ["O", 0.0657, 0.7429, 0.8017], ["O", 0.4774, 0.007, 0.6411], ["O", 0.311, 0.1457, 0.6374], ["N", 0.8754, 0.9998, 0.9056]]}, "definitions": "The barrier for holes is the channel's valence edge less the insulator's, and that for electrons is the insulator's conduction edge less the channel's. By our own rule, the glass's valence edge passes over one filled level for every 20 anions, which in oxides usually puts it 0.2 to 0.7 eV under the highest, and with nitrogen can put it further. Its conduction edge passes over up to as many empty levels that are spread over fewer than ten atoms.", "run_times": ["r²SCAN and HSE06 on the channel's crystal in our DFT code (4 atoms): 11 s on 16 vCPUs (Intel Xeon).", "melt, quench and vibrations of the glass with PET-MAD, 6 runs (106 atoms): 1,789 to 2,173 s each on 4 vCPUs (AMD EPYC).", "r²SCAN relaxation of the glass in our DFT code, 6 runs (106 atoms): 152 to 330 s each on 16 vCPUs (AMD EPYC, Intel Xeon).", "levels of the glass in our DFT code, once with HSE06 and twice with dielectric-dependent PBE0, 6 runs (106 atoms): 190 to 588 s each on 16 vCPUs (AMD EPYC, Intel Xeon).", "melt and quench of the insulator on the channel with PET-MAD, 10 runs (291 atoms): 1,271 to 1,626 s each on 16 vCPUs (AMD EPYC).", "r²SCAN relaxation of the stack in our DFT code, 10 runs (381 atoms): 532 to 1,026 s each on 16 vCPUs (AMD EPYC, Intel Xeon)."]}